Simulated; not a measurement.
{"formula": "CsBiGeS4", "space_group": "P2_1/c", "property": "relaxed structure and ground state", "method": {"name": "PBE+D3", "program": "dft", "in_general": "The crystal is relaxed with density functional theory in a plane-wave PAW code, using PBE+D3, with spin. That is PBE, a GGA functional, with the D3(BJ) correction for dispersion forces. DFT starts from a learned potential's guess (PET-MAD or PET-OMat) where that lies near the starting structure, and from the starting structure too where the guess goes far. A few collinear magnetic orders are tried wherever a moment survives, and the relaxation keeps the starting symmetry unless such an order lowers it. All this is at 0 K, for perfectly ordered crystals, without zero-point energy, spin–orbit coupling or a Hubbard U.", "caveats": ["Spin–orbit coupling, which is left out, may narrow this gap. In our tests on 266 insulators with bismuth, pooled over methods from PBE and r²SCAN to hybrids and G₀W₀, it took 0.45 eV off the gap in the median, and up to 1.7."]}, "structure": {"cell": {"a": 6.539, "b": 6.8, "c": 19.048, "beta": 111.47}, "sites": [["Cs", "4e", 0.2107, 0.2557, 0.4672], ["Bi", "4e", 0.3146, 0.7195, 0.2754], ["Ge", "4e", 0.1232, 0.2291, 0.6638], ["S", "4e", 0.1439, 0.1704, 0.7819], ["S", "4e", 0.2286, 0.7607, 0.4095], ["S", "4e", 0.321, 0.5135, 0.1421], ["S", "4e", 0.3016, 0.0022, 0.1507]], "relaxed_in": "PBE+D3", "starting_structure": "a measured one from the Crystallography Open Database", "before_relaxation": {"space_group": "P2_1/c", "cell": {"a": 6.547, "b": 6.928, "c": 18.888, "beta": 110.17}, "sites": [["Cs", "4e", 0.2272, 0.2452, 0.4649], ["Bi", "4e", 0.3212, 0.6867, 0.2776], ["Ge", "4e", 0.1243, 0.2187, 0.6595], ["S", "4e", 0.1519, 0.1623, 0.779], ["S", "4e", 0.2212, 0.7455, 0.409], ["S", "4e", 0.2991, 0.5276, 0.1351], ["S", "4e", 0.3047, 0.0183, 0.148]]}}, "values": {"volume_Å3_per_atom": 28.15, "density_g_per_cm3": 4.57, "formation_energy_eV_per_atom": -0.716, "band_gap_eV": 1.79, "least_direct_gap_eV": 1.88, "magnetic_order": "none"}, "measured": ["Measured at 153 K: a = 6.547 Å, b = 6.928 Å, c = 18.888 Å and β = 110.17° (Yao et al., Inorganic Chemistry, 2002; COD 4319065). The relaxed volume is 2.0% smaller. In the measured cell, the relaxed fractional coordinates put every atom within 0.24 Å of its measured place."], "notes_on_the_results": {"notes": ["Relaxed CsBiGeS₄: space group P2_1/c, 28 atoms in the primitive cell, 28.15 Å³ per atom, 4.57 g/cm³", "Neighbours: Cs has 9 S (8 at 3.43 to 3.72 and 1 at 4.33 Å) and 2 Ge at 3.99 and 4.23 Å [1 more S at 4.59 Å]. Bi has 7 S at 2.81 to 3.07 Å. Ge has 4 S (1 at 2.21, 2 at 2.23 and 1 at 2.24 Å) [GeS₄ tetrahedron, angles 103 to 117°]. S1 has 1 Ge at 2.24 Å, 2 Bi at 2.89 and 2.90 Å and 1 Cs at 3.43 Å. S2 has 1 Ge at 2.21 Å, 1 Bi at 2.82 Å (Ge–S–Bi 86°) and 4 Cs (2 at 3.56, 1 at 3.62 and 1 at 4.33 Å). S3 and S4 have 1 Ge at 2.23 Å, 2 Bi at 2.81 to 3.07 Å and 2 Cs at 3.64 to 3.72 Å. The shortest Bi–Ge distance is 3.44 Å.", "Formation energy: −0.716 eV per atom, from bcc Cs (space group Im-3m), rhombohedral Bi (space group R-3m), Ge (space group Fd-3m) and orthorhombic S₈ (space group Fddd).", "Magnetism: no moments survive from a start with parallel spins.", "Band gap (PBE+D3): 1.79 eV, indirect, from a point near k = (0.15, 0.17, 0.25) to the zone-boundary point k = (0.5, 0, −1). The least direct gap is 1.88 eV, at the zone-boundary point k = (0.5, 0, −1). Spin–orbit coupling, which is left out, may narrow this gap. In our tests on 266 insulators with bismuth, pooled over methods from PBE and r²SCAN to hybrids and G₀W₀, it took 0.45 eV off the gap in the median, and up to 1.7. Here k is in the reciprocal axes of the conventional cell."]}, "run_times": {"this_calculation": ["PBE+D3 single point (28 atoms, 12 k-points, spin-polarised): 40 s on 4 vCPUs (Intel Xeon).", "PBE+D3 single point (28 atoms, 60 k-points): 10 s on 16 vCPUs (AMD EPYC).", "PBE+D3 relaxation (28 atoms, 12 k-points, 7 steps): 16 s on 16 vCPUs (Intel Xeon).", "PBE+D3 single point with band energies, 2 runs (28 atoms, 12 k-points): 12 s (bands at 27 k-points) and 33 s (bands at 58 k-points) on 16 vCPUs.", "s-dftd3, D3 dispersion energies at several volumes (28 atoms): 1 s on 4 vCPUs (AMD EPYC).", "Together these used 22 vCPU-minutes."]}}